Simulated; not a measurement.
{"formula": "Ti2Cu2Ga", "space_group": "P4/mbm", "property": "magnetic moments under pressure", "method": {"name": "r²SCAN, from cells of slightly less and more volume with the shape and atoms relaxed, at 0 K", "program": "dft", "known_error": "In our tests of r²SCAN on three strongly magnetic metals, the net moment's fall with pressure was within 12% of the measured one in two of them, but three times too small in YFe₂, and in 29 crystals whose d ln m/d ln V was 1 or more, another meta-GGA found no magnetic order in half, and typically differed by a factor of two in the rest."}, "caution": "The crystal's structure or ground state is in some doubt; see the notes after the results.", "values": {"log_moment_slope_with_log_volume": 3.65, "hydrostatic_bulk_modulus_GPa": 137}, "structure": {"cell": {"a": 6.718, "c": 3.205}, "sites": [["Ti", "4g", 0.1715, 0.6715, 0], ["Cu", "4h", 0.3737, 0.8737, 0.5], ["Ga", "2b", 0, 0, 0.5]], "relaxed_in": "r²SCAN", "starting_structure": "a calculated one from the Alexandria database"}, "ground_state": {"method": "r²SCAN", "program": "dft", "energy_above_hull_meV_per_atom": 93, "magnetic_order": "antiferromagnetic"}, "notes_on_the_results": {"notes": ["With 2% less and more volume (steps of 0.02 in ln V), and the shape and atoms relaxed, in the same magnetic order, the pressure changes by +2.86 and −2.61 GPa, which is a bulk modulus of 137 GPa. Each 1% of volume changes a by 0.35% and c by 0.30%.", "The integral of the spin density's size, which is 0.21 μB per atom, changes by −7.18% when squeezed and by +7.42% when stretched, so d ln m/d ln V is 3.65.", "The remaining notes are on the crystal's structure and ground state.", "Only some starts reach its moments, and DFT often gives such a metal moments that the real one lacks, so this one's may not be real."]}, "run_times": {"this_property": ["r²SCAN relaxation in a fixed cell, 8 runs (10 atoms, 648 k-points, spin-polarised): from 52 s (2 steps) to 1.7 min (3 steps) on 16 vCPUs, summing to 9.3 min."]}}